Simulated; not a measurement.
{"formula": "Ni3TiSn2(PO4)6", "space_group": "R3", "property": "effective masses", "method": {"name": "r²SCAN+U without spin–orbit coupling or phonons, as the bare bands' conductivity masses, averaged over each edge's carriers at 300 K", "program": "The DFT code and BoltzTraP2 26.3.1"}, "notes": ["A carrier's mass is the harmonic mean over directions.", "The distance to the next band is the least at one k-point, among the states within 0.1 eV of the edge.", "A density-of-states mass is that of one band with both spins which would hold as many carriers.", "The moments are held in their order, which a real crystal may have lost at 300 K. Another order, even of nearly the same energy, can halve or double a heavy mass.", "These masses can depend strongly on the U, and with the same U two codes differed by a quarter in one of our tests. Real carriers in such a crystal may hop as small polarons, which are left out.", "Coordinates of k are in the reciprocal axes of the conventional cell.", "The remaining notes are on the crystal's structure and ground state.", "In our tests on oxides of divalent Mn or Ni, the gap in r²SCAN with a U was mostly too narrow, by up to 1.8 eV.", "r²SCAN+U can choose the wrong magnetic order, or give one to a crystal that really has none."], "caution": "Some of these results are doubtful; see the notes after them.", "structure": {"cell": {"a": 8.617, "c": 20.288}, "sites": [["Ni", "3a", 0, 0, 0], ["Ni", "3a", 0, 0, 0.2044], ["Ni", "3a", 0, 0, 0.4971], ["Ti", "3a", 0, 0, 0.701], ["Sn", "3a", 0, 0, 0.3533], ["Sn", "3a", 0, 0, 0.8531], ["P", "9b", 0.0356, 0.3675, 0.2653], ["P", "9b", 0.038, 0.668, 0.7682], ["O", "9b", 0.003, 0.8347, 0.7763], ["O", "9b", 0.0141, 0.1812, 0.2821], ["O", "9b", 0.0151, 0.1975, 0.6594], ["O", "9b", 0.1251, 0.6682, 0.8317], ["O", "9b", 0.1331, 0.4537, 0.204], ["O", "9b", 0.1365, 0.6834, 0.7061], ["O", "9b", 0.162, 0.4918, 0.5913], ["O", "9b", 0.1614, 0.6704, 0.0908]], "relaxed_in": "r²SCAN+U (U = 2.4 eV on Ni and 1.4 eV on Ti)", "starting_structure": "a calculated one from the Alexandria database"}, "values": {"electron_mass_mₑ": 14, "electron_masses_by_direction_mₑ": {"in the ab plane": 28, "along c": 7.3}, "electron_density_of_states_mass_mₑ": 6.8, "effective_density_of_conduction_states_at_300_K_per_cm3": 4.4e+20, "conduction_bottom_at": "Γ", "distance_to_the_next_conduction_band_of_its_spin_eV": 0.24, "distance_to_the_conduction_bottom_of_the_other_spin_eV": 0.0, "hole_mass_mₑ": 12, "hole_masses_by_direction_mₑ": {"in the ab plane": 13, "along c": 11}, "hole_density_of_states_mass_mₑ": 6.5, "effective_density_of_valence_states_at_300_K_per_cm3": 4.2e+20, "valence_top_at": "near k = (0, 0, 1.28)", "distance_to_the_next_valence_band_of_its_spin_eV": 0.0, "distance_to_the_valence_top_of_the_other_spin_eV": 0.1}, "ground_state": {"method": "r²SCAN+U", "program": "dft", "energy_above_hull_meV_per_atom": 98, "magnetic_order": "ferrimagnetic"}, "notes_on_the_results": {"on_the_method": {"known_error": "We have no test on magnets or on bands as narrow as its electrons' and holes', whose masses depend strongly on the functional and the U, and whose real carriers often hop as small polarons."}}, "run_times": {"this_property": ["r²SCAN+U single point with band energies, 5 runs (36 atoms, 108 k-points, spin-polarised): from 39 s (bands at 6 k-points) to 5.9 min (bands at 320 k-points) on 16 vCPUs (AMD EPYC), summing to 16 min.", "BoltzTraP2, band interpolation and Boltzmann transport (36 atoms, 20 bands, 165 irreducible k-points): 10 s on 4 vCPUs (AMD EPYC).", "Together these used 4.3 vCPU-hours."]}}